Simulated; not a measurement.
{"formula": "Sc4CoIr2Zn", "space_group": "R-3m", "property": "relaxed structure and formation energy", "method": {"name": "r²SCAN", "program": "dft", "known_error": "On magnetic metals in our tests, it missed measured formation enthalpies by 0.08 eV per atom and volumes by 2% on average. Its competing phases and elements may have used any of our builds. Put on one zero, their energies agreed within 0.13 meV per atom in nine of ten, but about one magnetic run in fifty ended in another state."}, "notes": ["A learned potential took the relaxation's first steps, and DFT finished it. No distortion of lower symmetry was looked for, except any that an order of spins or orbitals brings, so the crystal may be unstable against one.", "The values with spin–orbit coupling rest on a further run, with no atom moved and the spins started along c. All the others leave it out.", "The hull is built from a list of measured and predicted phases of these elements, in the same method. Most of those were relaxed by a learned potential and then loosely by DFT, which in a few left the potential's cell as it was.", "In our tests the cohesive energies of 22 transition metals missed by 0.4 eV per atom on average, and a compound carries its elements' errors in proportion.", "The states at the Fermi level are averaged over about 0.1 eV.", "A label such as Sc1 counts that element's sites, in the structure's order.", "Our list of phases has no other structure of this formula, so none was compared.", "r²SCAN puts the magnetic metals Cr, Fe and Co too low in energy beside many of their compounds, so one that has been made can seem unstable, most of all where that element is among its competing phases. In our tests, the formation energies of CoSb, Co₂P, Zr₂Co, HfCo₂, FeGe, FeSi and Cr₃Si lay about 0.1 to 0.2 eV per atom above measured ones, but those of Pt's alloys with Cr or Fe (CrPt₃, FePt, FePt₃ and Fe₃Pt) lay about as far below.", "r²SCAN can give a metal moments that are too large, or that the real one lacks, and can choose the wrong order."], "values": {"formation_energy_eV_per_atom": -0.768, "energy_above_hull_meV_per_atom": 8, "cohesive_energy_eV_per_atom": 5.34, "band_gap_eV": 0.0, "states_at_fermi_level_per_eV_per_atom": 0.38, "unenhanced_sommerfeld_coefficient_mJ_per_K2_per_mol_of_atoms": 0.9, "density_g_per_cm3": 8.52, "volume_Å3_per_atom": 16.77, "magnetic_order": "antiferromagnetic", "kind_of_order_is_decided_in_this_method": true, "net_moment_μB_per_formula_unit": 0.0, "formation_energy_with_spin_orbit_eV_per_atom": -0.763, "band_gap_with_spin_orbit_eV": 0.0, "states_at_fermi_level_with_spin_orbit_per_eV_per_atom": 0.37, "dimensions_of_bonding": 3, "is_polar": false, "nearest_neighbours_Å": {"Sc–Co": 2.73, "Sc–Ir": 2.76, "Sc–Zn": 2.81}, "neighbours": {"Sc1": "1 Co at 2.73 Å, 4 Ir (3 at 2.77 and 1 at 2.84 Å), 3 Zn at 2.81 Å and 6 Sc (3 at 3.22 and 3 at 3.30 Å)", "Sc2": "4 Ir (1 at 2.76 and 3 at 2.82 Å), 3 Co at 2.77 Å, 1 Zn at 2.85 Å and 6 Sc (3 at 3.16 and 3 at 3.22 Å)", "Co": "8 Sc (2 at 2.73 and 6 at 2.77 Å) and 6 Ir at 3.23 Å", "Ir": "8 Sc at 2.76 to 2.84 Å, 3 Zn at 3.22 Å and 3 Co at 3.23 Å", "Zn": "8 Sc (6 at 2.81 and 2 at 2.85 Å) and 6 Ir at 3.22 Å"}, "lowest_mixture_of_other_formulas": [{"formula": "Sc2CoIr", "space_group": "Fm-3m", "share_of_atoms": 0.5, "formation_energy_eV_per_atom": -0.763, "structure_is_from": "the Materials Project"}, {"formula": "Sc4Ir3Zn", "space_group": "R-3m", "share_of_atoms": 0.286, "formation_energy_eV_per_atom": -0.968, "structure_is_by_analogy": true}, {"formula": "Sc6IrZn5", "space_group": "Cmmm", "share_of_atoms": 0.214, "formation_energy_eV_per_atom": -0.55, "structure_is_from": "Alexandria"}], "energy_above_that_mixture_meV_per_atom": 8}, "structure": {"cell": {"a": 4.559, "c": 22.362}, "sites": [["Sc", "6c", 0, 0, 0.1221], ["Sc", "6c", 0, 0, 0.3726], ["Co", "3a", 0, 0, 0], ["Ir", "6c", 0, 0, 0.2493], ["Zn", "3b", 0, 0, 0.5]], "relaxed_in": "r²SCAN", "before_relaxation": {"source": "a calculated one from the Alexandria database", "space_group": "R-3m", "cell": {"a": 4.57, "c": 22.374}, "sites": [["Sc", "6c", 0, 0, 0.1213], ["Sc", "6c", 0, 0, 0.3721], ["Co", "3a", 0, 0, 0], ["Ir", "6c", 0, 0, 0.2493], ["Zn", "3b", 0, 0, 0.5]]}}, "notes_on_the_results": {"notes": ["The formation energy is relative to hcp Sc (ferromagnetic in r²SCAN, unlike the real metal; the moments lower that metal by about 40 meV per Sc atom), ferromagnetic fcc Co (lower in r²SCAN than its usual form), fcc Ir and hcp Zn.", "The relaxed crystal is itself among the listed phases, one from Alexandria."]}, "run_times": {"relaxation_and_ground_state": ["The learned potential PET-OMat, first guess at the structure, which DFT may not use (8 atoms): 11 s on 4 vCPUs (AMD EPYC).", "r²SCAN single point, 3 runs (8 atoms): from 8 s (64 k-points, spin-polarised) to 14 s (392 k-points, spin-polarised, light settings) on 4 vCPUs (AMD EPYC), summing to 34 s.", "r²SCAN single point, 5 runs (spin-polarised): from 8 s (16 atoms, 196 k-points, light settings) to 22 s (16 atoms, 432 k-points) on 16 vCPUs (AMD EPYC), summing to 75 s.", "r²SCAN relaxation, 2 runs (spin-polarised): 11 s (8 atoms, 256 k-points, 5 steps) and 36 s (16 atoms, 432 k-points, 4 steps) on 16 vCPUs (AMD EPYC).", "r²SCAN single point with band energies (16 atoms, 432 k-points, bands at 104 k-points, spin-polarised): 37 s on 16 vCPUs (AMD EPYC).", "r²SCAN single point with density of states (16 atoms, 100 k-points, 800-point k-mesh for the density of states, spin-polarised): 19 s on 16 vCPUs (AMD EPYC).", "r²SCAN+SOC single point with density of states (16 atoms, 100 k-points, 800-point k-mesh for the density of states): 70 s on 16 vCPUs (AMD EPYC).", "Together these used 69 vCPU-minutes."]}}